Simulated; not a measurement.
{"formula": "Cu4InGa", "space_group": "C2/m", "property": "relaxed structure and formation energy", "method": {"name": "r²SCAN", "program": "dft", "known_error": "On alloys and other crystals with few anions or none in our tests, it missed measured formation enthalpies by 0.05 eV per atom and volumes by 1.5% on average. Its competing phases and elements may have used any of our builds. Put on one zero, their energies agreed within 0.13 meV per atom in nine of ten, but about one magnetic run in fifty ended in another state."}, "notes": ["A learned potential took the relaxation's first steps, and DFT finished it. No distortion of lower symmetry was looked for, except any that an order of spins or orbitals brings, so the crystal may be unstable against one.", "The hull is built from a list of measured and predicted phases of these elements, in the same method. Most of those were relaxed by a learned potential and then loosely by DFT, which in a few left the potential's cell as it was.", "In our tests the cohesive energies of 22 transition metals missed by 0.4 eV per atom on average, and a compound carries its elements' errors in proportion.", "The states at the Fermi level are averaged over about 0.1 eV.", "A label such as Cu1 counts that element's sites, in the structure's order.", "The formation energy is relative to fcc Cu, tetragonal In and α-Ga.", "Our list of phases has no other structure of this formula, so none was compared."], "structure": {"cell": {"a": 8.485, "b": 4.153, "c": 4.87, "beta": 93.99}, "sites": [["Cu", "4i", 0.1894, 0, 0.5847], ["Cu", "4i", 0.3084, 0, 0.1079], ["In", "2a", 0, 0, 0], ["Ga", "2d", 0, 0.5, 0.5]], "relaxed_in": "r²SCAN", "before_relaxation": {"source": "a calculated one from the Alexandria database", "space_group": "C2/m", "cell": {"a": 8.542, "b": 4.226, "c": 4.935, "beta": 93.86}, "sites": [["Cu", "4i", 0.1885, 0, 0.5818], ["Cu", "4i", 0.3097, 0, 0.1044], ["In", "2a", 0, 0, 0], ["Ga", "2d", 0, 0.5, 0.5]]}}, "values": {"formation_energy_eV_per_atom": -0.005, "energy_above_hull_meV_per_atom": 85, "cohesive_energy_eV_per_atom": 3.47, "band_gap_eV": 0.0, "states_at_fermi_level_per_eV_per_atom": 0.28, "unenhanced_sommerfeld_coefficient_mJ_per_K2_per_mol_of_atoms": 0.66, "density_g_per_cm3": 8.51, "volume_Å3_per_atom": 14.26, "magnetic_order": "none", "dimensions_of_bonding": 3, "is_polar": false, "nearest_neighbours_Å": {"Cu–Ga": 2.42, "Cu–Cu": 2.48, "Cu–In": 2.63}, "neighbours": {"Cu1": "6 Cu at 2.48 to 2.67 Å, 3 Ga (2 at 2.64 and 1 at 2.70 Å) and 2 In at 2.67 and 3.17 Å", "Cu2": "1 Ga at 2.42 Å, 6 Cu at 2.50 to 2.67 Å and 3 In (1 at 2.63 and 2 at 2.71 Å)", "In": "10 Cu (8 at 2.63 to 2.71 and 2 at 3.17 Å) and 4 Ga at 3.20 Å", "Ga": "8 Cu (2 at 2.42, 4 at 2.64 and 2 at 2.70 Å) and 4 In at 3.20 Å"}, "lowest_mixture_of_other_formulas": [{"formula": "Cu4Ga", "space_group": "Pnma", "share_of_atoms": 0.417, "formation_energy_eV_per_atom": -0.087, "structure_is_by_analogy": true}, {"formula": "Cu3Ga", "space_group": "P6_3/mmc", "share_of_atoms": 0.333, "formation_energy_eV_per_atom": -0.105, "structure_is_from": "the Materials Project"}, {"formula": "CuIn2", "space_group": "Fm-3m", "share_of_atoms": 0.25, "formation_energy_eV_per_atom": -0.078, "structure_is_by_analogy": true}], "energy_above_that_mixture_meV_per_atom": 85}, "notes_on_the_results": {"notes": ["No lower state came from starting with parallel spins."]}, "run_times": {"relaxation_and_ground_state": ["The learned potential PET-MAD, first guess at the structure, which DFT may not use (6 atoms): 12 s on 4 vCPUs (AMD EPYC).", "r²SCAN single point, 5 runs (6 atoms): from 20 s (120 k-points, spin-polarised) to 37 s (384 k-points, spin-polarised, light settings) on 4 vCPUs (Intel Xeon), summing to 2.2 min.", "r²SCAN relaxation, 2 runs (6 atoms, 6 steps): 19 s (486 k-points) and 40 s (1,080 k-points) on 16 vCPUs (Intel Xeon).", "r²SCAN single point with band energies (6 atoms, 560 k-points, bands at 684 k-points): 15 s on 16 vCPUs (Intel Xeon).", "Together these used 29 vCPU-minutes."]}}